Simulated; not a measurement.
{"material": "amorphous Zr₀.₉Be₀.₁O₁.₉ on GaN", "family": "amorphous insulators on GaN and silicon carbide", "design": {"channel": "GaN", "host": "Zr", "guest": "Be", "share": 0.1, "nitrogen": 0}, "what": "band alignment of amorphous Zr₀.₉Be₀.₁O₁.₉ on GaN(0001)", "method": "The line-up is the mean of 10 stacks in r²SCAN, and the insulator's edges are the median of 6 vibrating cells in dielectric-dependent PBE0. All were quenched with the learned potential PET-MAD. The channel's edges are HSE06's, with spin–orbit coupling. The code is our DFT code, but for the channel's lattice and spin–orbit shift and the permittivity, which are VASP's. The interfaces are abrupt, with no interlayer. A stack has a gap if r²SCAN gives it over 0.3 eV at its one k-point. The others are averaged in, and the barriers are unsound if they are the majority. The optical permittivity is from r²SCAN in VASP.", "check_against_measurements": {"summary": "Barriers for holes were compared with 18 photoemission values from three groups, mostly of simple oxides on GaN. A change of insulator within one group's values was 0.63 eV off, against 1.03 eV for predicting no change, but among the metal oxides alone it was hardly better than predicting no change. Barriers for electrons failed the same check (1.6 eV off, no better than no change), and oxynitrides, the interface's own dipole and the other properties are unchecked.", "properties": {"barrier for holes": {"bar": "missed, with an error in a change of 0.63 eV, where 0.5 was allowed and predicting no change gives 1.03", "least_change_taken_as_resolved": "0.65 eV"}}, "failed": {"barrier for electrons": "an error in a change of 1.63 eV, against a bar of 0.50 and 1.60 for predicting no change"}}, "known_limit": "Against 12 measured cases on GaN and SiC, ten of this method's conduction edges were within about 0.8 eV, as often high as low. MgO's was about 3 eV too low, and that of an oxide of Al and Ti 1.5 eV too high. So a change in the barrier for electrons between insulators was no better than predicting none.", "caveats": ["By our own rule, a cell is partly crystallised if its cations' strongest Bragg peak is over half a perfect crystal's. Glassy ones have 0.15 to 0.4 of it, and some lie between.", "The hybrid's gaps of these glasses can miss those of real films by about 2 eV either way. Silica's is 9.9 eV against a measured 8.9 (Afanas'ev and Stesmans, 2000), and MgO's barriers on GaN are 2.3 eV for holes and 0.1 for electrons, against a measured 1.2 and 2.8 (Supardan and colleagues, 2019)."], "against_photoemission": "This very pair wasn't compared. In the check's ZrO₂ on GaN, the insulator's conduction edge over the channel's valence edge is 0.32 eV below one group's measured value, and the barrier for holes is 0.75 eV above one group's measured value. This design may miss by another amount.", "percent_of_stacks_with_a_gap": 100.0, "channel_gap_ev": 3.154, "values": {"electron_barrier_ev": 1.45, "hole_barrier_ev": 1.001, "insulator_gap_ev": 5.605, "density_g_cm3": 5.155, "optical_permittivity": 4.411}, "standard_errors_of_sampling": {"electron_barrier_ev": 0.096, "hole_barrier_ev": 0.057, "insulator_gap_ev": 0.108, "density_g_cm3": 0.037, "optical_permittivity": 0.036}, "partly_crystallised_but_counted_with_the_rest": {"stacks": "0 of 10", "cells_of_the_glass": "0 of 6"}, "definitions": "The barrier for holes is the channel's valence edge less the insulator's, and that for electrons is the insulator's conduction edge less the channel's. By our own rule, the glass's valence edge passes over one filled level for every 20 anions, which in oxides usually puts it 0.2 to 0.7 eV under the highest, and with nitrogen can put it further. Its conduction edge passes over up to as many empty levels that are spread over fewer than ten atoms.", "run_times": ["r²SCAN and HSE06 on the channel's crystal in our DFT code (4 atoms): 11 s on 16 vCPUs (Intel Xeon).", "melt, quench and vibrations of the glass with PET-MAD, 6 runs (104 atoms): 882 to 2,017 s each on 4 vCPUs (AMD EPYC, Intel Xeon).", "r²SCAN relaxation of the glass in our DFT code, 6 runs (104 atoms): 118 to 495 s each on 16 vCPUs (AMD EPYC, Intel Xeon).", "levels of the glass in our DFT code, once with HSE06 and twice with dielectric-dependent PBE0, 6 runs (104 atoms): 211 to 685 s each on 16 vCPUs (AMD EPYC, Intel Xeon).", "melt and quench of the insulator on the channel with PET-MAD, 10 runs (284 atoms): 765 to 1,782 s each on 16 vCPUs (AMD EPYC, Intel Xeon).", "r²SCAN relaxation of the stack in our DFT code, 10 runs (374 atoms): 392 to 800 s each on 16 vCPUs (AMD EPYC, Intel Xeon)."]}